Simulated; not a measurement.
{"formula": "Cs2Ba2NpO6", "space_group": "C2/m", "property": "magnetic ground state among collinear orders", "method": {"name": "r²SCAN+U (U = 1 eV on Np)", "program": "dft", "known_error": "Our tests don't give its error for the magnetic order of a compound of Np or Pu, and it can choose the wrong order, or give one to a crystal that really has none."}, "notes": ["The moments are spins alone, and a site's is that within a sphere whose radius is about 0.4 of its atom's shortest bond.", "A label such as O1 counts that element's sites, in the structure's order.", "The values with spin–orbit coupling rest on a further run, with no atom moved and the spins started along c. All the others leave it out. A small change in an actinide's spin doesn't show that the coupling matters little.", "The moments on neptunium are the spins alone, without the orbital moment, which opposes the spin and is usually as large or larger. The real moments on neptunium, and their order, may be quite different, or they may vanish.", "With spin–orbit coupling a gap in r²SCAN+U is usually too narrow, so it needn't be nearer the real one than the gap without."], "caution": "Some of these results are doubtful; see the notes after them.", "values": {"magnetic_order": "ferromagnetic", "kind_of_order_is_decided_in_this_method": false, "net_moment_μB_per_formula_unit": 1.0, "magnetisation_T": 0.045, "site_moments_μB": {"Np": 1.08, "O1": -0.05, "O2": -0.05}, "with_spin_orbit": {"sizes_of_spin_moments_μB": {"Np": 0.99}, "net_spin_moment_μB_per_formula_unit": 0.95}, "without_it_on_the_same_k_points": {"sizes_of_spin_moments_μB": {"Np": 1.08}, "net_spin_moment_μB_per_formula_unit": 1.0}}, "structure": {"cell": {"a": 6.688, "b": 11.178, "c": 7.176, "beta": 106.14}, "sites": [["Cs", "4g", 0, 0.1684, 0], ["Ba", "4h", 0, 0.3377, 0.5], ["Np", "2c", 0, 0, 0.5], ["O", "4i", 0.2031, 0, 0.3262], ["O", "8j", 0.1811, 0.1374, 0.6601]], "relaxed_in": "r²SCAN+U (U = 1 eV on Np)", "starting_structure": "a calculated one from the Alexandria database"}, "ground_state": {"method": "r²SCAN+U", "program": "dft", "energy_above_hull_meV_per_atom": 28}, "notes_on_the_results": {"notes": ["The lowest orders that were compared lie within 1 meV per magnetic atom of each other, so in this method the crystal would order only below about 10 K, if at all, unless other pairs of spins couple more strongly.", "The magnetic order is undecided, since the lowest states are too close to rank with confidence. One of them has opposed spins and no net moment, and the values are for another.", "This is the lowest state found from seven collinear starts. With the full k-points, and relaxed only where that promised a gain, the best other state, in which the share of Np–Np pairs that are opposed is none at 6.51 Å and all at 7.18 Å, lies within 0.1 meV per Np of it.", "The electrons with a U may settle in several states, and this is the lowest that a search found in this cell."]}}